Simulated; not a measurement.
{"formula": "Sr2Pd4InSb3", "space_group": "P-4m2", "property": "optical response and colour of a metal", "method": {"name": "r²SCAN", "program": "dft", "known_error": "In our tests on 21 metals, its reflectance near 633 nm missed the measured one by 4 percentage points in the median, but by 19 to 28 in copper, TiN and AuAl₂, and in an earlier test by 38 in VN."}, "notes": ["The spectrum is that of independent particles, without local fields or spin–orbit coupling. The free electrons' damping isn't calculated, but taken as 0.1 eV. The transitions between bands are smeared by 0.1 eV, and their lifetimes, which would smooth peaks and dips, are left out.", "A reflectance is a flat surface's at normal incidence, and the colour is that of its mirror reflection in daylight. They and ε are means over polarisations. The film is free-standing and has that mean ε, and the sunlight is AM1.5G. The sphere is far smaller than the wavelength, and a value for a range is a mean over photon energy. The dip is the lowest clear local minimum from 390 to 750 nm, and its place is only rough.", "The lowest plasmon is taken as the first energy at which ε₁ rises through zero with an ε₂ under 2, or under 5 if that zero is sharp. The strongest peak of energy loss can lie far higher. Over 8 eV ε₁ often grazes zero, so the plasmon can be many eV wide, and another zero could have counted. Its energy hasn't been tested against measurement."], "values": {"unscreened_plasma_energy_of_free_electrons_eV": 4.61, "least_unscreened_plasma_energy_over_polarisations_eV": 3.86, "polarisation_of_plasmon_and_onset": "across c", "lowest_plasmon_eV": 12.22, "interband_onset_eV": null, "reflectance_percent": {"450 nm": 22, "550 nm": 58, "633 nm": 59, "650 nm": 59}, "permittivity_at_633_nm": {"ε1": -6.2, "ε2": 10}, "dip_in_reflectance": {"wavelength_nm": 440, "reflectance_percent": 22}, "interband_ε2": {"0.5 eV": 56, "0.75 eV": 34, "1 eV": 21, "1.25 eV": 17, "1.5 eV": 16, "2 eV": 9.4, "3 eV": 5.6, "5 eV": 6.6}, "plasmonic_quality_−ε1/ε2_at_633_nm": 0.62, "colour_CIELAB": {"L*": 80, "a*": -8, "b*": 34, "C*": 35}, "sunlight_absorbed_by_an_opaque_piece_percent": 40, "daylight_through_a_10_nm_film_percent": 49, "width_of_hyperbolic_range_eV": 0.0, "absorption_of_a_small_sphere_in_water_um2_per_um3": {"400 to 700 nm": 32, "700 to 1350 nm": 6.8}, "mean_interband_ε2_from_800_to_2500_nm": 25}, "structure": {"cell": {"a": 4.606, "c": 10.932}, "sites": [["Sr", "2g", 0, 0.5, 0.2407], ["Pd", "1a", 0, 0, 0], ["Pd", "1b", 0.5, 0.5, 0], ["Pd", "2g", 0, 0.5, 0.6317], ["In", "1c", 0.5, 0.5, 0.5], ["Sb", "1d", 0, 0, 0.5], ["Sb", "2g", 0, 0.5, 0.873]], "relaxed_in": "r²SCAN", "starting_structure": "a calculated one from the Alexandria database"}, "ground_state": {"method": "r²SCAN", "program": "dft", "energy_above_hull_meV_per_atom": 5, "magnetic_order": "none"}, "notes_on_the_results": {"notes": ["The free electrons' plasma energy is 4.61 eV (4.9 across c and 3.9 along c). The plasmon is given for light polarised across c, where the crystal conducts best. That polarisation's ε₁ first rises through zero at 2.61 eV, but with an ε₂ of 4.8 that is too damped to count as a plasmon. With such a loss a zero counts only if its width is under a fifth of its energy, and this one's width is 0.73 eV. The lowest zero that is sharp, or has little loss, is the plasmon at 12.22 eV. By axis, the lowest plasmons are: none under 8 eV (a zero at 2.61 eV is too damped) across c and 2.71 eV along c.", "Up to 8 eV, the mean ε₂ of the transitions between bands has local peaks of 7.7 at 3.6 eV and 5.3 at 7.3 eV. For light polarised across c, the ε₂ of the transitions between bands is already over 1 at 0.3 eV, the lowest energy that is looked at, so no onset is given. A clear window, in which it stays under 1 just above the plasmon, is looked for only where the plasmon lies under 5 eV.", "At 633 nm, by axis, ε is −5.0 + 11i across c and −8.7 + 8.1i along c. Depending on the polarisation, it reflects 55% across c and 67% along c, a contrast of 12 points.", "Between 0.5 and 5 eV, a small sphere of it in water absorbs with its most prominent peak at 2.49 eV, where its cross-section for each volume is 62 μm² per μm³ and ε is −3.0 + 2.8i for the polarisation that absorbs most. The sphere's plasmon needs ε₁ near −3.5 and a small ε₂.", "From 4.88 eV to 5.37 eV, ε₁ is negative for one polarisation and positive for another, and that is the widest of several such stretches. But to count as hyperbolic it has to be larger in size than ε₂ in both, and no such range is 0.05 eV wide. Within that stretch it comes nearest at 5.13 eV, where ε is 0.44 + 6.1i across c and −0.47 + 6.5i along c."]}, "run_times": {"this_property": ["r²SCAN single point with independent-particle optics (10 atoms, 256 k-points, 128-point k-mesh for the optics, 174 bands, k·p interpolation between the k-points): 1.9 min on 4 vCPUs (AMD EPYC)."]}}